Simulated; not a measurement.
{"formula": "NiCu2Zn", "space_group": "P4/mmm", "property": "pair of antisites", "of": {"defect": "Cu and Ni on each other's sites", "charge": 0}, "method": {"name": "r²SCAN supercell, relaxed in a fixed cell", "program": "dft", "known_error": "It wasn't checked against measurement; in our tests larger cells changed it by up to 0.52 eV, and may change it by more where the two atoms aren't neighbours or leave their sites."}, "notes": ["Two nearby atoms of unlike elements, from among Cu, Ni and Zn, were exchanged in a supercell of 64 atoms that repeats every 10.0 Å, and all atoms were relaxed in the fixed cell."], "values": {"energy_to_exchange_two_nearby_atoms_eV": 0.17}, "structure": {"cell": {"a": 3.543, "c": 3.665}, "sites": [["Ni", "1a", 0, 0, 0], ["Cu", "2e", 0, 0.5, 0.5], ["Zn", "1c", 0.5, 0.5, 0]], "relaxed_in": "r²SCAN", "starting_structure": "a measured one from the Crystallography Open Database"}, "ground_state": {"method": "r²SCAN", "program": "dft", "energy_above_hull_meV_per_atom": 6, "magnetic_order": "none"}, "notes_on_the_results": {"notes": ["The cheapest pair is Cu–Ni (2.55 Å), whose exchange takes 0.17 eV.", "The mean distance to the atoms that were nearest to each site goes from 2.53 to 2.53 Å with Ni on Cu's site (5 Cu, 3 Ni and 4 Zn) and from 2.53 to 2.54 Å with Cu on Ni's site (1 Ni, 7 Cu and 4 Zn).", "A learned potential (PET-OMat) gave DFT its first guesses, and found no other low minimum by pushing the atoms around this pair, leaving aside any in which it goes back. Also relaxed: Cu–Zn (2.55 Å), 0.06 eV higher; Ni–Zn (2.51 Å), 0.67 eV higher. Part of that comparison is only on the relaxation's coarser k-points."]}, "run_times": {"this_property": ["The learned potential PET-OMat, relaxations of a supercell with an antisite pair (64 atoms, 3 defect positions): 25 s on 16 vCPUs (AMD EPYC).", "r²SCAN relaxation in a fixed cell, 4 runs (64 atoms, 3×3×3 k-mesh): from 68 s to 2.3 min (both of those: 3 steps) on 16 vCPUs (Intel Xeon), summing to 7.4 min.", "r²SCAN single point, 8 runs (64 atoms): from 2.1 min (3×3×3 k-mesh, spin-polarised) to 14 min (200 k-points) on 16 vCPUs (Intel Xeon), summing to 40 min.", "r²SCAN single point, 2 runs (4 atoms): 3 s (432 k-points) and 7 s (3,200 k-points) on 4 vCPUs (AMD EPYC 9R45).", "Together these used 13 vCPU-hours.", "Its runs, timed or not, include those on the perfect crystal."]}}